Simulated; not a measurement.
{"formula": "Sc2Hf2Sn2N", "space_group": "I4/mmm", "property": "Bader charges", "method": {"name": "r²SCAN, with Bader's analysis of the density", "program": "our DFT code", "known_error": "In our tests on over 100 crystals, our DFT code's and VASP's mean charges of an element differed by 0.01 e in the median, and by about 0.3 e at most, in perchlorates, where our DFT code's match a calculation with all the electrons."}, "notes": ["A Bader charge is not an oxidation state: in a salt it's usually smaller, and in an alloy it also counts how the atoms share the space.", "Our own script averages the atoms' charges, and gives any maximum of the density on a bond between two like atoms of a non-metal or metalloid to those atoms.", "Electrons between the atoms, as in an electride, count as an atom's unless the density has a maximum there.", "The values leave out spin–orbit coupling."], "structure": {"cell": {"a": 4.353, "c": 15.077}, "sites": [["Sc", "4e", 0, 0, 0.1557], ["Hf", "4c", 0, 0.5, 0], ["Sn", "4e", 0, 0, 0.3549], ["N", "2a", 0, 0, 0]], "relaxed_in": "r²SCAN", "starting_structure": "a calculated one from the Alexandria database"}, "values": {"mean_charges_e": {"Sc": 1.5, "Hf": 1.27, "Sn": -1.76, "N": -2.02}, "mean_basin_volumes_Å3": {"Sc": 12.8, "Hf": 15.7, "Sn": 36.8, "N": 12.3}}, "ground_state": {"method": "r²SCAN", "program": "our DFT code", "energy_above_hull_meV_per_atom": 66, "magnetic_order": "none"}, "run_times": {"this_property": ["Our DFT code, r²SCAN single point with Bader charges (7 atoms, 800 k-points): 25 s on 4 vCPUs (AMD EPYC)."]}}